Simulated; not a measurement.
{"formula": "CsUSe2F", "space_group": "P2_1/m", "property": "band gap", "method": {"name": "HSE06, without phonons or spin–orbit coupling", "program": "dft", "known_error": "We have no test on such magnets, and in our tests on four magnetic dioxides of actinides HSE06 missed the measured gap by 0.3 eV on average."}, "notes": ["HSE06 with spin–orbit coupling isn't set up here for magnets.", "Spin–orbit coupling, which is left out, splits a partly filled f shell, and may change this gap markedly.", "Coordinates of k are in the reciprocal axes of the conventional cell.", "The remaining notes are on the crystal's structure and ground state.", "A partly filled 5f shell has several states in r²SCAN, and a calculation can end in one that is up to 0.1 eV per atom above the lowest, with another gap and another ranking of the magnetic orders.", "The ground state's moments on uranium are the spins alone, without the orbital moments that spin–orbit coupling brings. The real moments on uranium, and their order, may be quite different, or they may vanish.", "r²SCAN puts the filled 5f levels of uranium too high and the empty ones too low, so the real gap may be much wider than r²SCAN's.", "r²SCAN+rVV10 can choose the wrong magnetic order, or give one to a crystal that really has none."], "values": {"band_gap_eV": 2.5, "gap_type": "indirect", "valence_top_at": "Γ", "conduction_bottom_at": "zone-boundary point k = (0, 0.5, 0)", "least_direct_gap_eV": 2.58, "least_direct_gap_at": "Γ", "band_gap_with_spin_orbit_eV": null}, "structure": {"cell": {"a": 8.067, "b": 4.273, "c": 9.586, "beta": 105.67}, "sites": [["Cs", "2e", 0.2034, 0.25, 0.3195], ["U", "2e", 0.3188, 0.25, 0.834], ["Se", "2e", 0.6758, 0.25, 0.3553], ["Se", "2e", 0.6851, 0.25, 0.9602], ["F", "2e", 0.0481, 0.25, 0.7754]], "relaxed_in": "r²SCAN+rVV10", "starting_structure": "a calculated one from the Alexandria database"}, "ground_state": {"method": "r²SCAN+rVV10", "program": "dft", "energy_above_hull_meV_per_atom": 0, "band_gap_eV": 0.65, "band_gap_with_spin_orbit_eV": 0.54, "magnetic_order": "antiferromagnetic"}, "run_times": {"this_property": ["HSE06 single point with band energies, with its SCF unconverged (10 atoms, 30 k-points, bands at 7 k-points, spin-polarised): 30 s on 16 vCPUs (AMD EPYC).", "HSE06 single point with band energies, 2 runs (10 atoms, 30 k-points, bands at 7 k-points, spin-polarised): 11 to 20 min each on 16 vCPUs.", "PBEsol+U single point, 2 runs (10 atoms, 12 k-points, spin-polarised): 38 s to 2.6 min each on 4 vCPUs (Intel Xeon).", "PBEsol+U search for the lowest filling of the orbitals (10 atoms, 12 k-points, spin-polarised, light settings): 4.8 min on 4 vCPUs (Intel Xeon).", "Together these used 8.8 vCPU-hours."]}}